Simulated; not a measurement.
{"formula": "DyRh3Si2", "space_group": "P6/mmm", "property": "Seebeck coefficient against doping and temperature", "of": {"carriers": "holes"}, "method": {"name": "Boltzmann equation at a constant relaxation time, on HSE06's bands without spin–orbit coupling, as our own script fitted them to its levels and r²SCAN's", "program": "Our DFT code and BoltzTraP2 26.3.1", "known_error": "In our tests on five undoped semimetals at 300 K, it had the wrong sign in two, and missed the measured coefficients by 8 to 79 μV/K, while it gave another, Fe₂VAl, a false gap of about 1 eV. In later tests with our DFT code on ScAs and WSi₂, whose bands overlap by over 1 eV, it had the right signs, and missed their small coefficients by up to 7 μV/K. Our only test on a doped crystal whose bands overlap by over 0.1 eV in r²SCAN was Cu₃SbSe₄, which is really a semiconductor, and there it missed measured coefficients by up to 370 μV/K. Those tests were with spin–orbit coupling."}, "notes": ["Each mass is that of one parabolic band with as many holes and the same conductivity or Seebeck coefficient. Those are of the holes alone, and count the undoped crystal's own among them.", "The values without an axis are for grains of all orientations side by side.", "While one sign of carrier conducts, the coefficient depends on how the relaxation time changes with energy, and not on its length. The second set of values has scattering in proportion to the density of states, which in doped crystals missed measurements by more, nearly always falling short, and sometimes had the wrong sign. Among undoped semimetals it had the measured sign in CoSi, NbP, NbAs, TaAs and ScAs, but on r²SCAN's bands not in Fe₂VAl.", "Doping only moves the Fermi level in the static crystal's bands, which is crude at 10²¹ per cm³. Phonon drag and polarons are left out, and whether the crystal can be so doped or so heated isn't calculated.", "The remaining notes are on the crystal's structure and ground state.", "A real form can lie above another if it is made at high pressure or temperature. DFT can also misrank two forms, as r²SCAN puts rutile above anatase, and hcp Co above bcc.", "Dy is calculated as trivalent, with its 4f electrons held in the core, so their moment and levels are left out. Its PAW file is pslibrary's, regenerated with an added f projector that was set by agreement with VASP."], "caution": "Some of these results are doubtful; see the notes after them.", "values": {"seebeck_coefficient_microvolt_per_K": null}, "structure": {"cell": {"a": 5.486, "c": 3.638}, "sites": [["Dy", "1a", 0, 0, 0], ["Rh", "3g", 0.5, 0, 0.5], ["Si", "2c", "1/3", "2/3", 0]], "relaxed_in": "r²SCAN", "starting_structure": "a calculated one from the Materials Project"}, "ground_state": {"method": "r²SCAN", "program": "our DFT code", "energy_above_hull_meV_per_atom": 52, "magnetic_order_without_4f_moments": "none"}, "notes_on_the_results": {"notes": ["The fit to HSE06's levels misses by more than our check allows. So the figures are only a guide, and aren't counted as this crystal's values.", "The bands are r²SCAN's, corrected by a fit to HSE06's own levels at 104 k-points. Near the edges the fit misses a point that is left out of it by about 40 meV, on average.", "The bands have an overlap of 3.00 eV, against an overlap of 2.47 eV in r²SCAN. A narrow gap or an overlap can change much with the method, and these results with it. The 4f electrons of Dy are held in the core. That leaves out their moments, which would scatter the carriers, and their levels, which may lie in the gap and trap them.", "Within 0.3 eV of their top, the valence bands have maxima at a point near k = (0.33, 0.33, 0.15) (4 valleys). Here k is in the reciprocal axes of the conventional cell. Near the valence band's top the fit misses one of HSE06's own levels by 40 meV, so a valley there may be only the fit's, and the holes' masses and coefficients may be well off. Valleys with a barrier of under 15 meV between them count as one.", "These bands leave out spin–orbit coupling, which our DFT code can't give with the PAW files that we made to hold 4f in the core. It would change the coefficient wherever it splits or moves a band's edge. In VASP's r²SCAN, the bands have an overlap of 2.43 eV with it, and an overlap of 2.32 eV without.", "BoltzTraP2 interpolated the bands from 791 k-points that symmetry leaves distinct, and misses further points in and around the overlap by about 12 meV.", "If the real crystal has a gap, even HSE06 may leave it too narrow or closed, since the structure was relaxed without one, which can move the bonds that set it.", "The undoped crystal's own electrons and holes change the coefficient by 10 μV/K or more up to 10²¹ per cm³ at 300 K, up to 10²¹ at 600 K and up to 10²¹ at 900 K, and the second set's often at heavier doping and lower temperature too. Those values, of which some even have their sign reversed, hang on the overlap, and on giving electrons and holes the same relaxation time.", "The undoped values hang on the overlap, and the coefficient above all on the assumption that electrons and holes have the same relaxation time. At 300 and 600 K the two sets disagree even in its sign, so the bands alone don't settle it.", "No doping that was calculated gives the coefficient the carriers' own sign, so they have no power factor.", "The remaining notes are on the crystal's structure and ground state.", "The crystal lies 52 meV per atom above another structure of this formula, one built by analogy with a form of YRh₃Si₂, in space group Imma."]}, "run_times": {"this_property": ["Our DFT code, r²SCAN single point with band energies, 7 runs (6 atoms, 704 k-points): from 9 s (bands at 16 k-points) to 16 s (bands at 240 k-points) on 4 vCPUs (AMD EPYC), summing to 92 s.", "Gaussian-process model of a hybrid's correction to the bands, 5 runs: 1 to 2 s each on 4 vCPUs (Intel Xeon), summing to 7 s.", "Our DFT code, HSE06 single point with band energies, 4 runs (6 atoms, 96 k-points, light settings): from 1.7 min (bands at 20 k-points) to 4.3 min (bands at 28 k-points) on 16 vCPUs (AMD EPYC), summing to 9.9 min.", "BoltzTraP2, band interpolation and Boltzmann transport (6 atoms, 13 bands, 791 irreducible k-points): 47 s on 4 vCPUs (Intel Xeon).", "BoltzTraP2, band interpolation and search for valleys (6 atoms, 13 bands, 791 irreducible k-points): 34 s on 4 vCPUs (Intel Xeon).", "Together these used 2.8 vCPU-hours."]}}